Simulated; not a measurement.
{"formula": "Mg3Ag2Ga4", "space_group": "C2/m", "property": "optical response and colour of a metal", "method": {"name": "r²SCAN", "program": "dft", "known_error": "In our tests on 21 metals, its reflectance near 633 nm missed the measured one by 4 percentage points in the median, but by 19 to 28 in copper, TiN and AuAl₂, and in an earlier test by 38 in VN."}, "notes": ["The spectrum is that of independent particles, without local fields or spin–orbit coupling. The free electrons' damping isn't calculated, but taken as 0.1 eV. The transitions between bands are smeared by 0.1 eV, and their lifetimes, which would smooth peaks and dips, are left out.", "A reflectance is a flat surface's at normal incidence, and the colour is that of its mirror reflection in daylight. They and ε are means over polarisations. The film is free-standing and has that mean ε, and the sunlight is AM1.5G. The sphere is far smaller than the wavelength, and a value for a range is a mean over photon energy.", "r²SCAN puts the filled d bands of Ag too high, so any transitions from them begin too low, in a true metal by some tenths of an eV.", "The lowest plasmon is taken as the first energy at which ε₁ rises through zero with an ε₂ under 2, or under 5 if that zero is sharp. The strongest peak of energy loss can lie far higher. Over 8 eV ε₁ often grazes zero, so the plasmon can be many eV wide, and another zero could have counted. Its energy hasn't been tested against measurement."], "values": {"unscreened_plasma_energy_of_free_electrons_eV": 5.28, "least_unscreened_plasma_energy_over_polarisations_eV": 4.43, "polarisation_of_plasmon_and_onset": "in the direction in which the crystal conducts best", "lowest_plasmon_eV": 12.86, "interband_onset_eV": null, "reflectance_percent": {"450 nm": 72, "550 nm": 69, "633 nm": 66, "650 nm": 66}, "permittivity_at_633_nm": {"ε1": -6.1, "ε2": 32}, "interband_ε2": {"0.5 eV": 85, "0.75 eV": 63, "1 eV": 52, "1.25 eV": 38, "1.5 eV": 32, "2 eV": 32, "3 eV": 15, "5 eV": 2.9}, "plasmonic_quality_−ε1/ε2_at_633_nm": 0.19, "colour_CIELAB": {"L*": 86, "a*": -1, "b*": -3, "C*": 3}, "sunlight_absorbed_by_an_opaque_piece_percent": 30, "daylight_through_a_10_nm_film_percent": 12, "width_of_hyperbolic_range_eV": 0.0, "absorption_of_a_small_sphere_in_water_um2_per_um3": {"400 to 700 nm": 8.9, "700 to 1350 nm": 3.6}, "mean_interband_ε2_from_800_to_2500_nm": 52}, "structure": {"cell": {"a": 9.755, "b": 4.297, "c": 8.75, "beta": 115.03}, "sites": [["Mg", "2a", 0, 0, 0], ["Mg", "4i", 0.3174, 0, 0.3758], ["Ag", "4i", 0.411, 0, 0.7419], ["Ga", "4i", 0.0087, 0, 0.3598], ["Ga", "4i", 0.2509, 0, 0.9151]], "relaxed_in": "r²SCAN", "starting_structure": "a calculated one from the Alexandria database"}, "ground_state": {"method": "r²SCAN", "program": "dft", "energy_above_hull_meV_per_atom": 26, "magnetic_order": "none"}, "notes_on_the_results": {"notes": ["The free electrons' plasma energy is 5.28 eV (5.8 along b, 5.5 nearly perpendicular to the ab plane and 4.4 at 7° from a). The plasmon is given for light polarised in the direction in which the crystal conducts best. That polarisation's ε₁ first rises through zero at 1.59 eV, but with an ε₂ of 30 that is too damped to count as a plasmon. The lowest zero that is sharp, or has little loss, is the plasmon at 12.86 eV.", "For light polarised in the direction in which the crystal conducts best, the ε₂ of the transitions between bands is already over 1 at 0.3 eV, the lowest energy that is looked at, so no onset is given. A clear window, in which it stays under 1 just above the plasmon, is looked for only where the plasmon lies under 5 eV.", "At 633 nm, by axis, ε is −17 + 24i at 55° from c, −2.0 + 33i along b and 1.0 + 39i at 30° from a. Depending on the polarisation, the reflectance runs from 62 to 72%, a contrast of 10 points.", "The absorption of a small sphere of it in water has no strong, clear peak between 0.5 and 5 eV, but rises to 122 μm² per μm³ by 5 eV. The sphere's plasmon needs ε₁ near −3.5 and a small ε₂.", "From 1.54 eV to 1.99 eV, ε₁ is negative for one polarisation and positive for another, and that is the widest of several such stretches. But to count as hyperbolic it has to be larger in size than ε₂ in both, and no such range is 0.05 eV wide. Within that stretch it comes nearest at 1.68 eV, where ε is −22 + 31i at 57° from c and 6.5 + 32i at 32° from a."]}, "run_times": {"this_property": ["r²SCAN single point with independent-particle optics (9 atoms, 400 k-points, 200-point k-mesh for the optics, 110 bands, k·p interpolation between the k-points): 95 s on 4 vCPUs (AMD EPYC)."]}}